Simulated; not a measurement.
{"series": "Mg adatoms on metals' bcc (110) faces", "what_changes": "the substrate's metal", "about": "These values are gathered from the members' own records, and the series may have further members that aren't given here. A pair of members is compared in the methods that have both. The methods disagree on it if two put it in opposite orders, each by more than any stated margin, and it's otherwise too close to tell if one is within that margin. Signs are counted likewise. A percentage is null where the mean size is within the margin. Agreement between methods doesn't show that they're right.", "quantities": [{"quantity": "barrier for hopping, in the easiest direction, in eV", "methods_and_checks": ["Plane-wave PAW in the DFT code. Sites and paths were searched on a learned potential that was corrected to each member's first method, and were converged in every semilocal one, while any hybrid's values are single points. A barrier for hopping is the highest saddle on the lowest route that was found from the adatom's lowest site to a copy of it, less that site's energy. On flat faces, mostly of metals, r²SCAN+rVV10's barriers have a median error of 26% against 87 measurements, which misses our mark of 20%."], "members": [{"member": "V(110)", "note": "Its own record lists a doubt.", "PBEsol": 0.01, "r²SCAN+rVV10": 0.032, "RPBE": 0.016}, {"member": "Fe(110)", "note": "Its own record lists a doubt.", "RPBE": 0.078, "r²SCAN+rVV10": 0.07}, {"member": "Nb(110)", "r²SCAN+rVV10": 0.07, "PBEsol": 0.094, "RPBE": 0.08}, {"member": "Mo(110)", "r²SCAN+rVV10": 0.196, "PBEsol": 0.186, "RPBE": 0.173}, {"member": "Ta(110)", "r²SCAN+rVV10": 0.091, "PBEsol": 0.116, "RPBE": 0.102}, {"member": "W(110)", "r²SCAN+rVV10": 0.25, "PBEsol": 0.241, "RPBE": 0.223}], "agreement": {"margin": 0.02, "RPBE against r²SCAN+rVV10": {"on_each_member's_sign": {"agree": 5, "disagree": 0, "too_close_to_tell": 1}, "on_each_pair's_order": {"agree": 14, "disagree": 0, "too_close_to_tell": 1}, "mean_difference": -0.00617, "mean_absolute_difference_as_percent_of_the_mean_size": 13.4, "mean_absolute_difference_in_changes_between_members_as_percent_of_their_mean_size": 21.0}, "PBEsol against r²SCAN+rVV10": {"on_each_member's_sign": {"agree": 4, "disagree": 0, "too_close_to_tell": 1}, "on_each_pair's_order": {"agree": 10, "disagree": 0}, "mean_difference": 0.0016, "mean_absolute_difference_as_percent_of_the_mean_size": 14.1, "mean_absolute_difference_in_changes_between_members_as_percent_of_their_mean_size": 22.8}}}, {"quantity": "adsorption energy, in eV", "methods_and_checks": ["Plane-wave PAW in the DFT code. Sites and paths were searched on a learned potential that was corrected to each member's first method, and were converged in every semilocal one, while any hybrid's values are single points. An adsorption energy is from the clean slab and the free atom, and is negative where the atom binds. Against 26 measured adsorption energies of metal atoms, nearly all on metals, r²SCAN+rVV10's median error is 26% (0.53 eV; always guessing the measured median gives 15%), and it binds too strongly in 21. That misses our mark of 10%."], "members": [{"member": "V(110)", "note": "Its own record lists a doubt.", "PBEsol": -2.149, "r²SCAN+rVV10": -2.271, "RPBE": -1.695}, {"member": "Fe(110)", "note": "Its own record lists a doubt.", "RPBE": -1.884, "r²SCAN+rVV10": -2.506}, {"member": "Nb(110)", "r²SCAN+rVV10": -2.034, "PBEsol": -1.913, "RPBE": -1.453}, {"member": "Mo(110)", "r²SCAN+rVV10": -2.307, "PBEsol": -2.198, "RPBE": -1.68}, {"member": "Ta(110)", "r²SCAN+rVV10": -2.382, "PBEsol": -2.177, "RPBE": -1.735}, {"member": "W(110)", "r²SCAN+rVV10": -2.448, "PBEsol": -2.294, "RPBE": -1.79}], "agreement": {"margin": 0.02, "all methods": {"on_each_member's_sign": {"agree": 6, "disagree": 0}, "on_each_pair's_order": {"agree": 13, "disagree": 1, "too_close_to_tell": 1}}, "RPBE against r²SCAN+rVV10": {"on_each_member's_sign": {"agree": 6, "disagree": 0}, "on_each_pair's_order": {"agree": 14, "disagree": 0, "too_close_to_tell": 1}, "mean_difference": 0.618, "mean_absolute_difference_as_percent_of_the_mean_size": 26.6, "mean_absolute_difference_in_changes_between_members_as_percent_of_their_mean_size": 20.7}, "PBEsol against r²SCAN+rVV10": {"on_each_member's_sign": {"agree": 5, "disagree": 0}, "on_each_pair's_order": {"agree": 9, "disagree": 1}, "mean_difference": 0.142, "mean_absolute_difference_as_percent_of_the_mean_size": 6.2, "mean_absolute_difference_in_changes_between_members_as_percent_of_their_mean_size": 24.0}}}]}